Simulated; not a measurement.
{"material": "amorphous SiO₂/largely crystalline HfO₂ with an oxide layer of Pr", "family": "dipole layers between amorphous silica and largely crystalline hafnia", "design": {"dopant": "Pr", "codopant": null, "share": 50}, "added_cations_1e14_per_cm2": {"Pr": 7.26}, "method": "Learned potentials made this structure. NEP89 quenched the two films, and PET-MAD relaxed them, and then, with every mass set to 25 u, melted the middle of the stack at 5000 K, held it at 3200 K for 4.5 ps, cooled it to 1400 K in 9 ps and then to 100 K, and relaxed it. r²SCAN in our DFT code at 500 eV (PAW, Γ point, dipole correction) then relaxed it for up to 12 steps, towards 0.12 eV/Å. Atoms tagged 0 stayed where the potentials put them, and those tagged 2 moved as one body. The undoped stacks' and crystalline oxides' values were calculated beforehand in our DFT code, with the same PAW files. A threshold shift is the vacuum step of a blank, which is the same stack with a layer of HfO₂, less this stack's. The learned potential is poor for open 4f shells, so it melted La in place of Pr, and only the DFT relaxation tells the two apart. There Pr is trivalent, with its 4f electrons held in the core, so their levels are left out of the gap.", "check_against_measurements": "This method missed its check: for six elements, differences between mean shifts were 0.32 V off, where 0.25 was allowed and predicting no change gives 0.44. That supports a large change's direction, and not its size. The other quantities are unchecked. No measured shift was compared for Pr.", "limits": "There is no silicon channel, gate metal or fixed charge, and the layer was put at the interface by hand. The potentials have no explicit long-range electrostatics. PET-MAD's energies favour large dipoles more than r²SCAN's do, so it probably exaggerates differences between layers. The slab's free faces can set its gap. The melt's height is fixed by an assumed volume for each oxide, which the added thickness mostly repeats.", "note": "This is one small glass. Its step scatters from glass to glass by 0.6 to 1.2 V, depending on the layer, so only the mean of many is a prediction. A state's shares are as our DFT code divides it among the atoms, and another division would give other shares.", "caution": "Some of these results are doubtful; see the notes after them.", "zero_of_the_shifts": "The blank only adds HfO₂ to HfO₂, which should shift nothing, yet its vacuum step lies 0.26 ± 0.05 V from that of the stack with no layer, for an unknown cause. So the zero of these shifts is unsure by about that much, and those from the blank were mostly more negative than the measured ones.", "threshold_shift_of_all_cells_V": {"mean": -0.682, "standard_error": 0.071, "cells": 128, "mean_from_the_stack_with_no_layer": -0.417}, "r2SCAN": {"vacuum_step_hafnia_less_silica_eV": -2.608, "slab_gap_eV": 3.477, "highest_filled_state_shares": {"O": 0.95, "Si": 0.04, "Hf": 0.0, "Pr": 0.01}, "lowest_empty_state_shares": {"O": 0.4, "Si": 0.0, "Hf": 0.6, "Pr": 0.0}, "threshold_shift_V": 1.313, "largest_force_left_eV_per_angstrom": 0.111, "dopants": {"Pr": {"effective_coordination_number": 5.7, "oxygen_bond_angstrom": 2.428, "share_of_its_oxygens_on_Si": 0.56, "share_of_its_oxygens_on_Hf": 0.47}}, "Si_O_Si_bridges": 39, "oxygens_on_one_Si": 18, "O_O_bonds": 0}, "structure_from_the_learned_potentials": {"cell_angstrom": [10.5, 10.5, 29.0], "elements": "O O Si O O O O Si O O O Si O O O Si O Si Si O O O O O O O Si O Si Si O O O Si O O Si O Si O Si O O O O Si O O Si O Si O O O O Si O O Si O O Si Si O O Si Si O Si Si O O O O Hf O O O O O O O O O Hf Hf O Hf Hf O O Hf O Hf O O O Hf O Hf Hf O O O O O O Hf Hf O O O Hf Hf O O Hf O Hf O O Hf O O O Hf O O O O Hf Hf O Hf O O O Hf O O O O Hf Hf Pr Pr O O O O O O O O Pr Pr O Pr Pr Pr O Pr O O", "tags": "10001001100001100100101100100110101011111001100111110011100001001111001122121112221222121112211211212121222122111212121122221221111222112111212111111111111111111111", "positions_angstrom": [[5.01, 6.687, 8.575], [10.329, 9.98, 5.266], [3.38, 1.358, 5.969], [6.757, 5.049, 8.162], [1.189, 0.694, 11.392], [6.169, 8.656, 5.465], [4.841, 9.188, 7.648], [3.987, 10.285, 12.571], [4.433, 4.264, 15.01], [3.032, 5.545, 5.04], [8.821, 7.913, 5.342], [7.364, 7.682, 6.009], [7.902, 3.769, 6.194], [8.108, 8.604, 11.728], [2.829, 2.346, 10.153], [0.332, 0.782, 6.084], [10.494, 8.426, 7.374], [4.02, 2.18, 9.024], [10.331, 9.633, 8.463], [9.469, 2.91, 8.19], [9.885, 4.464, 12.954], [4.723, 3.605, 8.79], [5.691, 5.26, 10.672], [6.426, 8.701, 9.77], [10.488, 4.592, 6.486], [1.016, 7.548, 5.075], [9.881, 3.882, 9.5], [3.54, 8.05, 5.703], [9.413, 3.357, 6.629], [5.882, 3.509, 15.209], [2.494, 2.569, 16.667], [0.295, 0.471, 7.687], [8.969, 5.033, 10.168], [10.304, 8.426, 5.744], [4.225, 9.727, 14.06], [1.853, 0.997, 5.648], [1.468, 9.613, 11.073], [9.703, 1.98, 13.472], [2.263, 1.873, 11.594], [5.924, 1.907, 15.382], [1.033, 9.712, 16.462], [9.912, 2.078, 5.762], [6.963, 6.157, 5.705], [7.514, 0.474, 10.566], [0.793, 4.601, 8.966], [3.625, 4.202, 5.807], [1.872, 6.428, 7.206], [5.095, 1.184, 9.721], [7.791, 9.392, 10.365], [1.087, 9.397, 9.511], [5.446, 5.12, 9.113], [10.013, 2.826, 10.778], [3.558, 1.579, 7.576], [3.666, 2.724, 5.117], [7.106, 3.978, 14.279], [5.912, 8.067, 8.388], [6.322, 2.461, 11.769], [4.324, 0.111, 5.502], [2.386, 6.914, 5.722], [5.187, 4.408, 6.174], [7.48, 7.823, 7.608], [10.301, 3.009, 12.379], [4.714, 9.126, 6.046], [2.556, 3.998, 7.03], [0.62, 8.644, 11.97], [0.982, 6.83, 15.588], [6.099, 1.1, 11.001], [2.527, 6.368, 16.029], [6.7, 4.818, 6.551], [1.29, 4.928, 7.442], [1.132, 4.311, 18.375], [8.978, 9.446, 9.27], [6.384, 5.679, 23.895], [1.134, 8.433, 22.135], [2.949, 3.317, 18.484], [1.126, 5.705, 21.943], [1.188, 7.368, 18.443], [2.702, 1.763, 19.723], [4.402, 7.291, 17.998], [4.638, 8.435, 22.123], [4.637, 0.46, 21.938], [6.384, 0.429, 23.891], [8.141, 4.641, 18.343], [2.882, 5.68, 23.889], [9.887, 9.553, 22.432], [8.132, 1.716, 23.528], [2.885, 4.545, 20.283], [8.133, 6.964, 23.525], [1.096, 0.556, 19.914], [4.742, 2.164, 18.222], [9.885, 4.558, 20.255], [4.634, 1.717, 23.522], [4.633, 3.183, 22.132], [4.75, 0.692, 19.792], [4.397, 4.781, 18.196], [9.884, 8.117, 23.96], [6.392, 7.081, 19.75], [8.096, 0.646, 19.758], [6.382, 8.12, 23.947], [4.651, 6.053, 19.846], [4.634, 6.97, 23.516], [8.441, 9.89, 18.216], [6.382, 2.87, 23.956], [6.407, 1.874, 20.087], [1.13, 3.18, 22.132], [9.881, 5.676, 23.895], [8.14, 8.43, 22.134], [9.883, 8.411, 18.647], [9.879, 4.299, 22.425], [9.881, 2.868, 23.952], [6.314, 4.566, 20.225], [0.015, 5.642, 16.154], [6.419, 3.33, 18.589], [2.88, 4.301, 22.425], [8.426, 7.2, 17.967], [2.887, 8.119, 23.946], [2.918, 8.521, 18.556], [9.887, 0.427, 23.904], [9.731, 3.402, 18.402], [2.955, 7.097, 20.112], [2.881, 2.869, 23.952], [2.887, 9.552, 22.421], [8.14, 0.454, 21.947], [4.635, 5.704, 21.939], [9.907, 9.776, 20.312], [1.132, 1.716, 23.524], [2.888, 0.428, 23.889], [0.386, 0.415, 15.695], [4.519, 10.016, 18.142], [6.404, 9.9, 20.168], [4.441, 5.839, 16.361], [6.384, 4.301, 22.426], [8.13, 3.176, 22.132], [1.131, 6.966, 23.524], [10.071, 1.8, 19.608], [7.985, 2.076, 18.165], [8.131, 5.704, 21.943], [1.16, 5.849, 19.856], [0.885, 6.756, 14.015], [2.855, 9.773, 20.213], [1.129, 0.458, 21.943], [0.91, 9.943, 18.162], [6.39, 9.552, 22.421], [8.111, 6.022, 19.825], [6.51, 8.61, 17.638], [7.351, 4.422, 11.909], [5.521, 10.39, 12.0], [0.28, 8.262, 16.211], [1.481, 3.014, 12.478], [7.298, 9.689, 15.436], [8.029, 6.684, 13.704], [2.608, 9.356, 16.501], [6.296, 4.225, 16.654], [5.937, 6.977, 15.771], [6.596, 8.526, 13.665], [9.901, 6.856, 12.192], [3.078, 9.465, 11.495], [4.012, 0.764, 15.989], [1.076, 3.723, 15.157], [8.595, 1.194, 15.374], [9.845, 7.08, 20.145], [8.184, 5.64, 15.706], [3.414, 1.33, 12.629], [9.786, 3.096, 16.401]]}, "structure_after_r2SCAN": {"cell_angstrom": [10.5, 10.5, 29.0], "elements": "O O Si O O O O Si O O O Si O O O Si O Si Si O O O O O O O Si O Si Si O O O Si O O Si O Si O Si O O O O Si O O Si O Si O O O O Si O O Si O O Si Si O O Si Si O Si Si O O O O Hf O O O O O O O O O Hf Hf O Hf Hf O O Hf O Hf O O O Hf O Hf Hf O O O O O O Hf Hf O O O Hf Hf O O Hf O Hf O O Hf O O O Hf O O O O Hf Hf O Hf O O O Hf O O O O Hf Hf Pr Pr O O O O O O O O Pr Pr O Pr Pr Pr O Pr O O", "tags": "10001001100001100100101100100110101011111001100111110011100001001111001122121112221222121112211211212121222122111212121122221221111222112111212111111111111111111111", "positions_angstrom": [[4.999, 6.694, 8.542], [10.329, 9.98, 5.266], [3.38, 1.358, 5.969], [6.757, 5.049, 8.162], [1.174, 0.557, 11.264], [6.169, 8.656, 5.465], [4.841, 9.188, 7.648], [3.956, 10.0, 12.378], [4.416, 3.915, 14.431], [3.032, 5.545, 5.04], [8.821, 7.913, 5.342], [7.364, 7.682, 6.009], [7.902, 3.769, 6.194], [8.185, 8.539, 11.615], [2.934, 2.236, 10.216], [0.332, 0.782, 6.084], [10.494, 8.426, 7.374], [4.066, 2.151, 9.006], [10.331, 9.633, 8.463], [9.469, 2.91, 8.19], [9.806, 4.148, 12.928], [4.723, 3.605, 8.79], [5.674, 5.305, 10.648], [6.433, 8.697, 9.755], [10.488, 4.592, 6.486], [1.016, 7.548, 5.075], [9.946, 3.857, 9.451], [3.54, 8.05, 5.703], [9.413, 3.357, 6.629], [5.834, 3.129, 14.702], [2.491, 2.198, 16.138], [0.295, 0.471, 7.687], [9.066, 5.026, 10.135], [10.304, 8.426, 5.744], [4.236, 9.262, 13.768], [1.853, 0.997, 5.648], [1.401, 9.456, 11.038], [9.474, 1.561, 13.008], [2.272, 1.675, 11.574], [5.879, 1.543, 14.943], [0.966, 9.388, 15.929], [9.912, 2.078, 5.762], [6.963, 6.157, 5.705], [7.517, 0.471, 10.619], [0.852, 4.579, 8.971], [3.625, 4.202, 5.807], [1.872, 6.428, 7.206], [5.166, 1.094, 9.547], [7.806, 9.406, 10.317], [1.016, 9.22, 9.496], [5.423, 5.14, 9.091], [10.044, 2.738, 10.634], [3.558, 1.579, 7.576], [3.666, 2.724, 5.117], [7.167, 3.54, 13.906], [5.911, 8.069, 8.368], [6.033, 2.378, 11.689], [4.324, 0.111, 5.502], [2.386, 6.914, 5.722], [5.187, 4.408, 6.174], [7.48, 7.823, 7.608], [10.211, 2.736, 12.242], [4.714, 9.126, 6.046], [2.556, 3.998, 7.03], [0.579, 8.557, 12.021], [0.958, 6.509, 15.172], [6.031, 1.014, 10.916], [2.488, 5.928, 15.584], [6.7, 4.818, 6.551], [1.29, 4.928, 7.442], [1.102, 3.912, 17.808], [8.928, 9.534, 9.179], [6.34, 5.255, 23.313], [1.09, 8.009, 21.552], [2.916, 2.909, 17.953], [1.082, 5.282, 21.361], [1.155, 6.988, 17.878], [2.655, 1.344, 19.172], [4.386, 6.904, 17.447], [4.594, 8.011, 21.541], [4.592, 0.036, 21.356], [6.34, 0.005, 23.308], [8.094, 4.229, 17.79], [2.837, 5.257, 23.307], [9.842, 9.129, 21.85], [8.088, 1.292, 22.945], [2.834, 4.134, 19.734], [8.089, 6.541, 22.943], [1.052, 0.152, 19.345], [4.7, 1.766, 17.702], [9.847, 4.152, 19.688], [4.59, 1.294, 22.939], [4.588, 2.76, 21.55], [4.72, 0.277, 19.225], [4.324, 4.39, 17.661], [9.84, 7.694, 23.377], [6.348, 6.667, 19.218], [8.075, 0.231, 19.178], [6.338, 7.696, 23.364], [4.608, 5.653, 19.281], [4.59, 6.546, 22.934], [8.411, 9.49, 17.656], [6.338, 2.446, 23.374], [6.391, 1.456, 19.523], [1.086, 2.757, 21.55], [9.837, 5.252, 23.313], [8.096, 8.006, 21.552], [9.831, 8.001, 18.056], [9.835, 3.876, 21.843], [9.836, 2.444, 23.37], [6.265, 4.146, 19.662], [-0.045, 5.406, 15.807], [6.389, 2.915, 18.031], [2.836, 3.877, 21.843], [8.357, 6.791, 17.412], [2.843, 7.696, 23.364], [2.895, 8.124, 17.977], [9.843, 0.004, 23.322], [9.692, 3.004, 17.843], [2.906, 6.689, 19.541], [2.837, 2.445, 23.37], [2.843, 9.128, 21.839], [8.095, 0.03, 21.365], [4.591, 5.281, 21.357], [9.865, 9.356, 19.748], [1.088, 1.292, 22.942], [2.844, 0.004, 23.306], [0.272, 0.091, 15.223], [4.477, 9.621, 17.577], [6.362, 9.482, 19.597], [4.455, 5.444, 15.838], [6.34, 3.877, 21.844], [8.086, 2.753, 21.55], [1.087, 6.543, 22.941], [10.026, 1.385, 19.041], [7.954, 1.67, 17.582], [8.087, 5.28, 21.361], [1.119, 5.455, 19.27], [0.917, 6.301, 13.607], [2.814, 9.352, 19.648], [1.085, 0.034, 21.361], [0.847, 9.568, 17.62], [6.346, 9.129, 21.839], [8.063, 5.626, 19.245], [6.472, 8.224, 17.055], [7.344, 4.218, 11.672], [5.46, 10.233, 11.815], [0.208, 7.94, 15.696], [1.41, 2.766, 12.458], [7.178, 9.319, 15.032], [7.934, 6.257, 13.18], [2.528, 8.99, 15.959], [6.191, 3.895, 16.15], [5.947, 6.585, 15.257], [6.499, 8.144, 13.258], [9.878, 6.676, 11.892], [3.032, 9.268, 11.284], [3.957, 0.421, 15.523], [1.15, 3.618, 14.787], [8.516, 0.868, 14.929], [9.807, 6.67, 19.563], [8.207, 5.177, 15.219], [3.325, 1.01, 12.668], [9.726, 2.831, 15.867]]}, "notes_on_the_results": {"known_limit": "Where our DFT code holds a lanthanide's 4f shell in the core, it uses pslibrary's PAW files with an added f projector. That projector was set by agreement with VASP, so a repeat in VASP isn't wholly independent. "}, "run_times": ["melt and quench of 2 cells with the learned potential PET-MAD, 64 runs (164 atoms): 1,977 to 4,476 s each on 4 vCPUs (AMD EPYC, Intel Xeon).", "r²SCAN relaxation in our DFT code, 128 runs (164 atoms): 141 to 1,120 s each on 16 vCPUs (AMD EPYC, Intel Xeon).", "HSE06 single point in our DFT code, 4 runs (164 atoms): 504 to 854 s each on 16 vCPUs (AMD EPYC, Intel Xeon)."]}